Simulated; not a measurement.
{"formula": "Ge3Te2Se", "space_group": "Pmmn", "property": "band gap under pressure", "method": {"name": "r²SCAN+rVV10, from cells of slightly less and more volume with the shape and atoms relaxed, at 0 K", "program": "dft", "known_error": "In our tests of r²SCAN on nine mostly stiff crystals without moments, the gap's dE/d ln V was on average 1.0 eV from the measured one and its dE/dP 7 meV per GPa, though a soft crystal's error per GPa can be many times that."}, "notes": ["The slopes leave out spin–orbit coupling, which can change them."], "caution": "Some of these results are doubtful; see the notes after them.", "structure": {"origin_choice": 2, "cell": {"a": 4.131, "b": 12.363, "c": 5.924}, "sites": [["Ge", "2a", 0.25, 0.25, 0.2022], ["Ge", "4e", 0.25, 0.5897, 0.236], ["Te", "4e", 0.25, 0.5792, 0.7482], ["Se", "2a", 0.25, 0.25, 0.7727]], "relaxed_in": "r²SCAN+rVV10", "starting_structure": "a calculated one from the Alexandria database"}, "values": {"gap_slope_with_pressure_meV_per_GPa": null, "gap_slope_with_log_volume_eV": null, "least_direct_gap_slope_with_log_volume_eV": null, "hydrostatic_bulk_modulus_GPa": 40.9}, "ground_state": {"method": "r²SCAN+rVV10", "program": "dft", "energy_above_hull_meV_per_atom": 67, "band_gap_eV": 0.29, "band_gap_with_spin_orbit_eV": 0.2, "magnetic_order": "none"}, "notes_on_the_results": {"notes": ["With 1% less and more volume (steps of 0.01 in ln V), and the shape and atoms relaxed, the pressure changes by +0.43 and −0.39 GPa, which is a bulk modulus of 40.9 GPa. Each 1% of volume changes a by 0.28%, b by 0.27% and c by 0.45%.", "The r²SCAN+rVV10 gap changes by −31 meV when squeezed and by +35 meV when stretched. Those make no single slope. The squeezed side alone gives a dE/d ln V of 3.06 eV and the stretched side 3.52, and neither counts as a result.", "The least direct gap changes by −43 meV when squeezed and by +55 meV when stretched. Those make no single slope. The squeezed side alone gives a dE/d ln V of 4.25 eV and the stretched side 5.52, and neither counts as a result.", "Its elastic constants didn't settle whether the structure is mechanically stable, and these results are for it with its symmetry kept.", "The remaining notes are on the crystal's structure and ground state.", "Another structure of this formula, one from OQMD in space group P3m1, lies 22 meV per atom below the crystal.", "In r²SCAN+rVV10, a gap as narrow as this crystal's is often half the real one, or less."]}, "run_times": {"this_property": ["r²SCAN+rVV10 relaxation in a fixed cell, 8 runs (12 atoms, 150 k-points): from 9 s (1 step) to 22 s (6 steps) on 16 vCPUs (AMD EPYC), summing to 1.8 min.", "r²SCAN+rVV10 single point with band energies, 3 runs (12 atoms, 72 k-points, bands at 113 k-points): 14 to 16 s each on 16 vCPUs (AMD EPYC), summing to 44 s.", "Together these used 41 vCPU-minutes."]}}